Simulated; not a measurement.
{"formula": "Sc4MgRh2Zn", "space_group": "R-3m", "property": "Bader charges", "method": {"name": "r²SCAN, with Bader's analysis of the density", "program": "our DFT code", "known_error": "In our tests on over 100 crystals, our DFT code's and VASP's mean charges of an element differed by 0.01 e in the median, and by about 0.3 e at most, in perchlorates, where our DFT code's match a calculation with all the electrons."}, "notes": ["Sites are numbered by element in the order of the structure's list, and are given only where an element's atoms differ by 0.05 e or more.", "A Bader charge is not an oxidation state: in a salt it's usually smaller, and in an alloy it also counts how the atoms share the space.", "Our own script averages the atoms' charges, and gives any maximum of the density on a bond between two like atoms of a non-metal or metalloid to those atoms.", "Electrons between the atoms, as in an electride, count as an atom's unless the density has a maximum there."], "structure": {"cell": {"a": 4.675, "c": 23.025}, "sites": [["Sc", "6c", 0, 0, 0.1283], ["Sc", "6c", 0, 0, 0.3787], ["Mg", "3a", 0, 0, 0], ["Rh", "6c", 0, 0, 0.2527], ["Zn", "3b", 0, 0, 0.5]], "relaxed_in": "r²SCAN", "starting_structure": "a calculated one from the Alexandria database"}, "values": {"mean_charges_e": {"Sc": 1.46, "Mg": 1.29, "Rh": -3.0, "Zn": -1.12}, "charges_of_unlike_sites_e": {"Sc1": 1.49, "Sc2": 1.42}, "mean_basin_volumes_Å3": {"Sc": 11.7, "Mg": 7.5, "Rh": 34.7, "Zn": 21.4}}, "ground_state": {"method": "r²SCAN", "program": "our DFT code", "energy_above_hull_meV_per_atom": 57, "magnetic_order": "none"}, "run_times": {"this_property": ["Our DFT code, r²SCAN single point with Bader charges (8 atoms, 784 k-points): 26 s on 4 vCPUs (AMD EPYC)."]}}